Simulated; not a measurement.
{"formula": "Be2TeS", "space_group": "I-42d", "property": "infrared spectrum", "method": {"name": "r²SCAN, from the harmonic vibrations at Γ and the Born charges", "program": "dft", "known_error": "In our tests of r²SCAN on 200 measured infrared and Raman lines of 41 crystals, half of the frequencies were within 1.6% and nine in ten within 7%, soft ones worst, but no intensity was compared with a measurement."}, "notes": ["By symmetry, the optical modes are A1 + 3B1, seen in Raman spectra alone; 3B2 + 6E, seen in both Raman and infrared spectra; and 2A2, seen in neither.", "Only a few kinds of bond are examined in naming a mode's motion, so it may also stretch others.", "The lines are at their harmonic, transverse frequencies. Stability away from Γ wasn't calculated. Intensities are areas, averaged over directions and for a mole of the formula as it's written. A relative one has the largest as 100, and is null where symmetry forbids the line. Brackets give the direction of the field that is absorbed. Only the main shares of the kinetic energy are given.", "The values leave out spin–orbit coupling.", "The remaining notes are on the crystal's structure and ground state.", "The gap in r²SCAN is typically 20 to 30% too narrow, by our tests.", "With spin–orbit coupling a gap in r²SCAN is usually too narrow, so it needn't be nearer the real one than the gap without."], "values": {"infrared_active_lines": 9, "strongest_line_cm-1": 506, "its_intensity_km_per_mol": 1372, "total_intensity_km_per_mol": 2054, "highest_polar_longitudinal_frequency_cm-1": 578, "lines": [{"frequency_cm-1": 127, "symmetry": "E (⊥ c)", "relative_intensity": 0, "raman_active": true, "kinetic_energy": "Te 93%"}, {"frequency_cm-1": 147, "symmetry": "B1", "relative_intensity": null, "raman_active": true, "kinetic_energy": "Te 96%"}, {"frequency_cm-1": 194, "symmetry": "B2 (∥ c)", "relative_intensity": 0, "raman_active": true, "kinetic_energy": "S 61%, Te 25%"}, {"frequency_cm-1": 215, "symmetry": "E (⊥ c)", "relative_intensity": 0, "raman_active": true, "kinetic_energy": "S 60%, Te 22%, Be 19%"}, {"frequency_cm-1": 267, "symmetry": "E (⊥ c)", "relative_intensity": 0, "raman_active": true, "kinetic_energy": "S 84%"}, {"frequency_cm-1": 307, "symmetry": "B1", "relative_intensity": null, "raman_active": true, "kinetic_energy": "S 93%"}, {"frequency_cm-1": 432, "symmetry": "E (⊥ c)", "relative_intensity": 0, "raman_active": true, "kinetic_energy": "Be 95%"}, {"frequency_cm-1": 452, "symmetry": "E (⊥ c)", "relative_intensity": 1, "raman_active": true, "kinetic_energy": "Be 82%, S 16%", "motion": "stretches Be–S"}, {"frequency_cm-1": 474, "symmetry": "B2 (∥ c)", "relative_intensity": 0, "raman_active": true, "kinetic_energy": "Be 96%", "motion": "stretches Be–S"}, {"frequency_cm-1": 480, "symmetry": "B1", "relative_intensity": null, "raman_active": true, "kinetic_energy": "Be 94%", "motion": "stretches Be–S"}, {"frequency_cm-1": 501, "symmetry": "B2 (∥ c)", "relative_intensity": 47, "raman_active": true, "kinetic_energy": "Be 80%, S 18%", "motion": "stretches Be–S"}, {"frequency_cm-1": 504, "symmetry": "A1", "relative_intensity": null, "raman_active": true, "kinetic_energy": "Be 100%"}, {"frequency_cm-1": 506, "symmetry": "E (⊥ c)", "relative_intensity": 100, "raman_active": true, "kinetic_energy": "Be 80%, S 19%", "motion": "stretches Be–S"}, {"frequency_cm-1": 512, "symmetry": "A2", "relative_intensity": null, "raman_active": false, "kinetic_energy": "Be 100%"}, {"frequency_cm-1": 590, "symmetry": "A2", "relative_intensity": null, "raman_active": false, "kinetic_energy": "Be 100%", "motion": "stretches Be–S"}]}, "structure": {"cell": {"a": 5.266, "c": 10.492}, "sites": [["Be", "8d", 0.2965, 0.25, 0.125], ["Te", "4a", 0, 0, 0], ["S", "4b", 0, 0, 0.5]], "relaxed_in": "r²SCAN", "starting_structure": "a calculated one from the Alexandria database"}, "ground_state": {"method": "r²SCAN", "program": "dft", "energy_above_hull_meV_per_atom": 72, "magnetic_order": "none"}, "notes_on_the_results": {"notes": ["The Born charges, as means over directions and each element's atoms, are 1.60 for Be, −1.22 for Te and −1.98 for S."]}, "run_times": {"this_property": ["r²SCAN DFPT Γ-point phonons, permittivity and Born charges with their ground state (8 atoms, 5×5×5 k-mesh, further k-points of its own for the field's response): 18 s on 16 vCPUs (AMD EPYC)."]}}